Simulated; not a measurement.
{"formula": "CdHF", "space_group": "Fmmm", "property": "spin–orbit splittings at the band edges", "method": {"name": "r²SCAN with spin–orbit coupling", "program": "dft", "known_error": "In our tests on 11 semiconductors with no atom heavier than tellurium, r²SCAN's split-off energies were typically 5% under the measured ones (in Carrier and Wei, arXiv:cond-mat/0403409), while its gaps are usually too narrow, and its spin splittings have had only one test against measurement (Sakano et al., arXiv:1205.3005)."}, "notes": ["The bands, and so the gap, were made self-consistent with spin–orbit coupling, with no atom moved.", "The crystal has an inversion, which with time reversal keeps every level twofold, so no band's spins are split.", "Coordinates of k are in the reciprocal axes of the conventional cell."], "caution": "The crystal's structure or ground state is in some doubt; see the notes after the results.", "values": {"r²SCAN_gap_without_the_coupling_eV": 0.41, "r²SCAN_gap_with_the_coupling_eV": 0.41, "valence_top_at": "zone-boundary point k = (0, 0, 1)", "conduction_bottom_at": "zone-boundary point k = (0, 0, 1)", "valence_spin_splitting_meV": 0, "valence_spin_splitting_coefficient_α_eV_Å": 0, "conduction_spin_splitting_meV": 0, "conduction_spin_splitting_coefficient_α_eV_Å": 0}, "structure": {"cell": {"a": 5.7, "b": 5.73, "c": 10.134}, "sites": [["Cd", "8i", 0, 0, 0.1297], ["H", "8g", 0.4339, 0, 0], ["F", "8f", 0.25, 0.25, 0.25]], "relaxed_in": "r²SCAN+rVV10", "starting_structure": "a calculated one from the Alexandria database"}, "ground_state": {"method": "r²SCAN+rVV10", "program": "dft", "energy_above_hull_meV_per_atom": 86, "magnetic_order": "none"}, "notes_on_the_results": {"notes": ["Without the coupling, neither edge is a threefold level that lies clear of the other bands, so no split-off energy is given.", "The remaining notes are on the crystal's structure and ground state.", "The crystal's relaxation began in space group P-1 with 6 atoms in the primitive cell, and ended within 0.03 Å of the higher symmetry of space group Fmmm.", "The crystal's strongest bonds, judged by their lengths, formed layers before its relaxation, and now form a three-dimensional network.", "In r²SCAN+rVV10, a gap as narrow as this crystal's is often half the real one, or less."]}, "run_times": {"this_property": ["r²SCAN single point, 2 runs (6 atoms): 5 s (120 k-points) and 12 s (567 k-points) on 4 vCPUs (Intel Xeon).", "r²SCAN single point with band energies (6 atoms, 336 k-points, bands at 744 k-points): 9 s on 16 vCPUs (Intel Xeon).", "r²SCAN single point with band energies (6 atoms, 336 k-points, bands at 22 k-points): 9 s on 4 vCPUs (Intel Xeon).", "r²SCAN+SOC single point with band energies (6 atoms, 245 k-points, with a search for the band edges over many further k-points): 9 s on 16 vCPUs (Intel Xeon).", "Together these used 6.5 vCPU-minutes."]}}